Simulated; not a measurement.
{"formula": "Ba6Sn7S20", "space_group": "C2/c", "property": "orbital make-up of the electronic states", "method": {"name": "r²SCAN+rVV10, with Löwdin's projections of the states", "program": "our DFT code", "known_error": "In our tests on 61 crystals, our DFT code and VASP agreed within 0.05 eV on a centre and 1 point on a share nine times in ten, but another choice of orbitals often changes a share by 10 to 60% of itself, and typically moves a centre by 0.1 eV, or by 0.3 for an early metal's d and 0.7 for a metal's p."}, "notes": ["Our DFT code projects the states on free atoms' orbitals, made orthogonal by Löwdin's method, and our own script averages over energy, so counts and shares are approximate.", "A shell's centre is the mean energy of the middle 80% of its filled states, over all its element's atoms, and its marks are the means around their 10% and 90% points. Its count includes its share of the bonds, so a formally empty shell has one too.", "Energies are from the valence-band top, and states are counted down to −17 eV. A shell may have gaps between its marks, so its centre is a mean and needn't be a level. Weight in a distant band can pull a mark far out, and the centre too.", "The shares of the highest filled and the lowest empty state are means over any states that are degenerate with them. Those within 0.3 eV can differ, since a flatter band nearby can outweigh that state.", "The rest of the states lies in shells that aren't named, such as most elements' outer s, or in no orbital, as between the atoms. Most metals' empty p shells aren't projected on, so their neighbours' counts and shares take in part of that weight.", "The empty d shell of Ba is projected on for the shares, and not for the counts.", "The d shell of Ba is wide enough to take in part of the neighbours' states, so its weight in the filled states can be too high.", "These states are calculated without spin–orbit coupling, which would split Ba 5p and Sn 5p.", "The remaining notes are on the crystal's structure and ground state.", "The gap in r²SCAN+rVV10 is typically 20 to 30% too narrow, by our tests."], "structure": {"cell": {"a": 24.554, "b": 6.366, "c": 23.123, "beta": 89.57}, "sites": [["Ba", "8f", 0.0366, 0.2407, 0.4241], ["Ba", "8f", 0.1557, 0.1991, 0.2005], ["Ba", "8f", 0.236, 0.1833, 0.3983], ["Sn", "4e", 0, 0.6539, 0.25], ["Sn", "8f", 0.088, 0.3975, 0.5978], ["Sn", "8f", 0.1427, 0.2636, 0.823], ["Sn", "8f", 0.1737, 0.298, 0.9989], ["S", "8f", 0.0081, 0.2567, 0.5573], ["S", "8f", 0.0344, 0.406, 0.1819], ["S", "8f", 0.0623, 0.0779, 0.7866], ["S", "8f", 0.0981, 0.2262, 0.0709], ["S", "8f", 0.1292, 0.1075, 0.9209], ["S", "8f", 0.1341, 0.3714, 0.3302], ["S", "8f", 0.1538, 0.2914, 0.6669], ["S", "8f", 0.1587, 0.3294, 0.506], ["S", "8f", 0.222, 0.1011, 0.7857], ["S", "8f", 0.2395, 0.1723, 0.07]], "relaxed_in": "r²SCAN+rVV10", "starting_structure": "a measured one from the Crystallography Open Database"}, "values": {"filled_shells": {"Ba 5p": {"electrons_per_atom": 6.0, "centre_eV": -11.76, "lower_mark_eV": -12.5, "upper_mark_eV": -11.0}, "Sn 5s": {"electrons_per_atom": 1.2, "centre_eV": -7.98, "lower_mark_eV": -13.3, "upper_mark_eV": -5.2}, "Sn 5p": {"electrons_per_atom": 2.0, "centre_eV": null, "lower_mark_eV": null, "upper_mark_eV": -2.0}, "S 3p": {"electrons_per_atom": 4.9, "centre_eV": -1.73, "lower_mark_eV": -4.5, "upper_mark_eV": -0.4}}, "shares_within_0.3_eV_of_the_valence_band_top_percent": {"S 3p": 93, "Ba 5d": 3, "Sn 5p": 1, "the rest": 3}, "shares_within_0.3_eV_of_the_conduction_band_bottom_percent": {"S 3p": 44, "Sn 5s": 33, "Ba 5d": 7, "Sn 5p": 6, "the rest": 11}, "shares_of_the_highest_filled_state_percent": {"S 3p": 95, "Ba 5d": 1, "the rest": 3}, "shares_of_the_lowest_empty_state_percent": {"S 3p": 37, "Sn 5s": 31, "Sn 5p": 4, "Ba 5d": 3, "the rest": 25}}, "ground_state": {"method": "r²SCAN+rVV10", "program": "our DFT code", "energy_above_hull_meV_per_atom": 18, "magnetic_order": "none"}, "notes_on_the_results": {"notes": ["Part of Sn 5p lies far down, among the s bands, which pull its lower mark down to −12.5 eV, and can pull its centre too, which comes out at −5.56 eV, so neither is given as a value.", "The highest energy at which Ba 5p holds most of the states is −11.40 eV, with no empty range between that and the next filled states."]}, "run_times": {"this_property": ["Our DFT code, r²SCAN+rVV10 single point with density of states, 2 runs (66 atoms, 48 k-points, 243-point k-mesh for the density of states): 14 to 17 min each on 16 vCPUs (AMD EPYC).", "Of these, the runs added for the analysis of the shells (methods run: r²SCAN+rVV10) used 3.8 vCPU-hours.", "Of these, the runs added for the analysis of the band edges (methods run: r²SCAN+rVV10) used 4.6 vCPU-hours.", "A calculation may also rest on runs that weren't added for it."]}}